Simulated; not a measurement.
{"material": "amorphous C₈₁H₁₉ at 2.819 g/cm³", "family": "covalent amorphous films", "design": {"base": "C", "second": "H", "second_percent": 19, "third": null, "third_percent": 0, "fourth": null, "fourth_percent": 0, "packing": 92}, "nominal_atomic_percent": {"C": 81.0, "H": 19.0}, "method": "One cell of this glass, which learned potentials quenched from the melt and DFT then relaxed. One cell's values scatter about the glass's. Springs hindered gas molecules from forming while it was hot, and where there is Si they also hinder any O from bonding to C or H. The density is an input. So fast a quench leaves far more dangling bonds than a real film has, and the composition may really crystallise or unmix. VASP then calculated the cells in r²SCAN+rVV10 at one k-point, without spin. A cell counts as relaxed if no force is over 0.15 eV/Å. A learned potential proposes how the ions follow a strain or a field, and directions in which it slides are pinned. That can leave one cell's modulus a fifth too high. The moduli are Voigt's averages, an upper bound. Neighbours are counted within 0.4 Å of the sum of their covalent radii but not across four-membered rings, and their means are over the atoms other than hydrogen. The mean bond length averages each kind of bond's median, and leaves out bonds to hydrogen. The formation energy is from the elements' crystals and molecules, whose runs had their own cutoff and k-meshes, with no correction. The electrons' responses are plain r²SCAN's. The spectrum is of independent electrons on a finer mesh, with the empty bands raised by HSE06's shift. The index is at 633 nm, from ε∞ in a finite field, with that spectrum's dispersion. A defect's absorption can pull a cell's index below √ε∞.", "check_against_measurements": {"summary": "Against measurements on deposited films, at their measured densities, this method's mean error, and its root-mean-square error in a change, were: Young's modulus 15% high and 31% (9 cases, and 4 with no value); index 31% high and 76% (10 cases, and 7 with no value); dielectric constant κ 4% low and 23% (13 cases, and 1 with no value). Over amorphous materials of all sorts, they were 1% high and 2% for 50 bond lengths, and 1% high and 13% for 53 coordination numbers. The index did no better than predicting no change. No formation energy or thermal conductivity was compared.", "properties": {"Young's modulus": {"bar": "missed, with an error in a change of 31%, against a bar of 22% and 143% for predicting no change", "least_change_taken_as_resolved": "37%"}, "dielectric constant κ": {"bar": "missed, with an error in a change of 23%, against a bar of 15% and 40% for predicting no change", "least_change_taken_as_resolved": "27%"}, "mean bond length": {"bar": "missed, with an error in a change of 2.7% among films, against a bar of 2% and 22% for predicting no change", "least_change_taken_as_resolved": "4%"}, "mean coordination number": {"bar": "missed, with an error in a change of 13% (15% among films), against a bar of 10% and 69% for predicting no change", "least_change_taken_as_resolved": "17%"}}, "failed": {"refractive index": "an error in a change of 76%, against a bar of 3.5% and 18% for predicting no change"}}, "atoms_in_the_cell": {"C": 94, "H": 22}, "density_g_per_cm3": 2.819, "youngs_modulus_gpa": 544.452, "mean_coordination": 3.66, "mean_bond_length_angstrom": 1.504, "formation_energy_ev_per_atom": 0.453, "pressure_gpa": 16.747, "bulk_modulus_gpa": 304.985, "shear_modulus_gpa": 226.389, "hse06_gap_between_levels_at_gamma_ev": 0.322, "failures": ["It gave no response to a field. Its gap in r²SCAN is under 0.25 eV, which is too narrow for a finite field."], "structure_from_the_learned_potential": {"cubic_cell_side_angstrom": 8.786, "positions_angstrom": {"C": [[5.009, 6.009, 1.901], [1.05, 0.481, 8.073], [7.605, 6.491, 3.073], [8.759, 7.061, 3.471], [0.162, 4.261, 3.081], [4.138, 7.481, 4.098], [5.303, 2.832, 4.759], [0.796, 2.725, 7.005], [5.077, 1.316, 4.955], [5.606, 8.541, 6.645], [5.475, 1.795, 0.71], [2.764, 4.739, 3.23], [0.941, 7.44, 6.39], [0.188, 8.223, 7.519], [2.868, 4.148, 4.547], [7.741, 1.662, 0.341], [0.198, 3.889, 4.499], [5.512, 3.775, 3.663], [5.458, 6.092, 6.715], [3.678, 6.275, 8.516], [2.544, 2.699, 0.732], [5.088, 4.951, 5.724], [6.392, 7.209, 3.243], [1.706, 8.709, 1.969], [0.009, 8.459, 3.898], [1.047, 5.12, 7.133], [4.91, 0.106, 3.973], [3.387, 0.249, 7.597], [1.344, 0.154, 4.384], [5.763, 2.836, 8.427], [3.16, 3.95, 7.015], [7.758, 4.475, 5.039], [1.547, 1.573, 7.211], [3.21, 2.456, 2.05], [2.86, 4.198, 0.803], [6.156, 8.556, 3.277], [7.852, 3.808, 0.621], [1.605, 3.904, 6.998], [2.347, 0.403, 3.26], [1.112, 2.601, 0.621], [4.188, 6.74, 7.158], [3.712, 8.482, 3.099], [6.119, 5.436, 7.915], [2.449, 1.929, 3.186], [4.314, 6.824, 1.077], [3.719, 4.679, 8.441], [3.816, 2.562, 6.729], [4.73, 2.212, 1.884], [5.798, 3.547, 6.034], [8.691, 6.487, 8.68], [5.912, 1.175, 6.309], [1.282, 6.388, 0.606], [3.464, 3.942, 2.203], [3.838, 8.095, 1.624], [1.443, 7.212, 1.868], [3.986, 2.28, 5.237], [3.11, 6.23, 6.167], [6.316, 7.295, 6.217], [7.354, 4.969, 7.336], [1.475, 4.894, 1.083], [3.512, 4.804, 5.793], [5.476, 5.188, 4.276], [7.432, 1.486, 6.176], [2.267, 6.84, 8.354], [5.142, 6.408, 3.445], [8.552, 5.471, 7.662], [6.962, 0.805, 2.585], [2.962, 1.505, 7.219], [8.368, 0.464, 2.711], [4.415, 8.209, 7.157], [2.785, 8.665, 0.997], [5.29, 2.497, 7.036], [4.948, 3.69, 2.298], [7.619, 5.017, 2.769], [2.354, 8.412, 8.426], [5.606, 4.676, 1.374], [1.135, 6.449, 2.923], [0.353, 1.315, 0.481], [6.691, 0.941, 1.009], [1.834, 6.348, 6.989], [7.084, 4.563, 1.469], [7.991, 2.724, 6.949], [1.335, 5.032, 2.626], [2.768, 2.633, 4.511], [7.331, 2.806, 8.386], [0.467, 0.594, 1.735], [5.245, 4.365, 8.692], [6.768, 4.539, 3.915], [6.868, 8.244, 0.425], [8.038, 7.734, 8.465], [7.257, 3.916, 6.308], [0.5, 3.787, 0.716], [2.932, 7.092, 4.973], [1.949, 8.153, 5.464]], "H": [[7.978, 5.529, 5.201], [0.199, 6.95, 5.767], [6.486, 7.284, 5.148], [6.347, 6.197, 8.645], [2.552, 0.049, 6.013], [1.422, 2.236, 2.985], [5.993, 8.159, 8.577], [1.1, 4.294, 4.971], [6.794, 1.799, 3.009], [3.208, 5.714, 3.178], [7.295, 7.23, 6.659], [3.103, 2.157, 8.776], [0.069, 3.333, 2.544], [1.084, 1.114, 4.81], [1.969, 2.343, 5.18], [0.231, 2.812, 4.61], [5.011, 1.588, 2.7], [8.061, 8.596, 4.682], [6.73, 7.538, 1.228], [7.981, 0.595, 6.47], [7.656, 1.67, 5.128], [2.289, 6.528, 4.285]]}}, "structure_relaxed_by_dft": {"cubic_cell_side_angstrom": 8.786, "positions_angstrom": {"C": [[5.0, 6.023, 1.894], [1.016, 0.524, 8.074], [7.607, 6.495, 3.08], [8.753, 7.059, 3.492], [0.134, 4.232, 3.058], [4.128, 7.483, 4.094], [5.292, 2.822, 4.752], [0.793, 2.736, 6.95], [5.077, 1.304, 4.958], [5.598, 8.547, 6.665], [5.462, 1.798, 0.715], [2.756, 4.744, 3.252], [0.937, 7.447, 6.407], [0.199, 8.235, 7.528], [2.862, 4.152, 4.567], [7.746, 1.707, 0.37], [0.146, 3.757, 4.451], [5.51, 3.781, 3.662], [5.462, 6.096, 6.71], [3.684, 6.284, 8.517], [2.575, 2.714, 0.735], [5.085, 4.953, 5.728], [6.395, 7.22, 3.247], [1.689, 8.709, 1.974], [8.785, 8.468, 3.891], [1.039, 5.132, 7.111], [4.9, 0.094, 3.979], [3.371, 0.257, 7.611], [1.33, 0.159, 4.389], [5.755, 2.843, 8.418], [3.162, 3.963, 7.017], [7.768, 4.426, 5.02], [1.543, 1.609, 7.237], [3.222, 2.467, 2.07], [2.867, 4.208, 0.812], [6.16, 8.562, 3.274], [7.851, 3.784, 0.614], [1.603, 3.92, 6.957], [2.334, 0.41, 3.263], [1.141, 2.602, 0.626], [4.192, 6.743, 7.168], [3.702, 8.494, 3.098], [6.11, 5.426, 7.912], [2.44, 1.937, 3.193], [4.329, 6.851, 1.06], [3.721, 4.692, 8.451], [3.815, 2.563, 6.724], [4.732, 2.213, 1.898], [5.789, 3.548, 6.024], [8.635, 6.394, 8.774], [5.905, 1.18, 6.308], [1.285, 6.368, 0.61], [3.471, 3.951, 2.219], [3.834, 8.117, 1.614], [1.454, 7.201, 1.858], [3.98, 2.284, 5.241], [3.113, 6.237, 6.18], [6.316, 7.303, 6.229], [7.347, 4.953, 7.327], [1.492, 4.889, 1.083], [3.527, 4.811, 5.807], [5.465, 5.175, 4.27], [7.428, 1.469, 6.174], [2.258, 6.84, 8.356], [5.146, 6.412, 3.437], [8.541, 5.469, 7.669], [6.953, 0.831, 2.598], [2.957, 1.506, 7.234], [8.363, 0.497, 2.719], [4.413, 8.213, 7.188], [2.757, 8.666, 1.0], [5.282, 2.499, 7.04], [4.952, 3.708, 2.298], [7.612, 5.02, 2.77], [2.325, 8.414, 8.424], [5.599, 4.689, 1.367], [1.103, 6.437, 2.898], [0.364, 1.336, 0.491], [6.701, 0.966, 1.024], [1.833, 6.352, 6.993], [7.097, 4.612, 1.439], [7.972, 2.716, 6.933], [1.315, 5.02, 2.63], [2.757, 2.631, 4.524], [7.327, 2.801, 8.346], [0.461, 0.607, 1.741], [5.239, 4.371, 8.689], [6.765, 4.547, 3.915], [6.934, 8.292, 0.43], [8.108, 7.726, 8.488], [7.249, 3.904, 6.293], [0.518, 3.788, 0.687], [2.922, 7.087, 4.977], [1.94, 8.15, 5.461]], "H": [[8.075, 5.466, 5.171], [0.178, 6.966, 5.787], [6.515, 7.298, 5.161], [6.342, 6.195, 8.632], [2.535, 0.061, 5.991], [1.417, 2.254, 2.985], [6.1, 8.217, 8.514], [1.059, 4.085, 4.938], [6.762, 1.813, 3.038], [3.2, 5.717, 3.196], [7.297, 7.236, 6.685], [3.179, 2.188, 0.017], [0.037, 3.33, 2.48], [1.071, 1.114, 4.832], [1.946, 2.343, 5.18], [0.091, 2.673, 4.491], [5.027, 1.603, 2.716], [8.039, 8.588, 4.673], [6.736, 7.59, 1.227], [7.972, 0.577, 6.489], [7.652, 1.632, 5.122], [2.295, 6.489, 4.317]]}}, "run_times": ["melt and quenches on learned NEPs in LAMMPS, and an anneal on PET-MAD-S 1.6, 6 runs (115 to 116 atoms): 7,955 to 9,206 s each on 4 vCPUs (AMD EPYC).", "r²SCAN+rVV10 relaxation in VASP, 6 runs (115 to 116 atoms): 305 to 1,058 s each on 16 vCPUs (AMD EPYC, Intel Xeon).", "a step, with no result, 4 runs: 44 to 72 s each on 16 vCPUs (AMD EPYC, Intel Xeon).", "r²SCAN+rVV10 elastic constants in VASP, 6 runs (115 to 116 atoms): 453 to 1,225 s each on 16 vCPUs (AMD EPYC, Intel Xeon).", "HSE06 levels in VASP, 4 runs (115 to 116 atoms): 72 to 465 s each on 16 vCPUs (AMD EPYC).", "r²SCAN optical spectrum in VASP, 4 runs (115 to 116 atoms): 251 to 660 s each on 16 vCPUs (AMD EPYC, Intel Xeon)."]}